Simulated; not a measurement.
{"material": "amorphous SiO₂/largely crystalline HfO₂ with an oxide layer of 50% In and 50% Nb", "family": "dipole layers between amorphous silica and largely crystalline hafnia", "design": {"dopant": "Nb", "codopant": "In", "share": 50}, "added_cations_1e14_per_cm2": {"In": 3.63, "Nb": 3.63}, "method": "Learned potentials made this structure. NEP89 quenched the two films, and PET-MAD relaxed them, and then, with every mass set to 25 u, melted the middle of the stack at 5000 K, held it at 3200 K for 4.5 ps, cooled it to 1400 K in 9 ps and then to 100 K, and relaxed it. r²SCAN at 500 eV (PAW, Γ point, dipole correction) then relaxed it for up to 12 steps, towards 0.12 eV/Å. Atoms tagged 0 stayed where the potentials put them, and those tagged 2 moved as one body. The undoped stacks' and crystalline oxides' values were calculated beforehand in the DFT code, with the same PAW files. A threshold shift is the vacuum step of a blank, which is the same stack with a layer of HfO₂, less this stack's.", "check_against_measurements": "This method missed its check: for six elements, differences between mean shifts were 0.32 V off, where 0.25 was allowed and predicting no change gives 0.44. That supports a large change's direction, and not its size. The other quantities are unchecked. No measured shift was compared for In. No measured shift was compared for Nb.", "limits": "There is no silicon channel, gate metal or fixed charge, and the layer was put at the interface by hand. The potentials have no explicit long-range electrostatics. PET-MAD's energies favour large dipoles more than r²SCAN's do, so it probably exaggerates differences between layers. The slab's free faces can set its gap. The melt's height is fixed by an assumed volume for each oxide, which the added thickness mostly repeats.", "note": "This is one small glass. Its step scatters from glass to glass by 0.6 to 1.2 V, depending on the layer, so only the mean of many is a prediction. A state's shares are as the DFT code divides it among the atoms, and another division would give other shares.", "zero_of_the_shifts": "The blank only adds HfO₂ to HfO₂, which should shift nothing, yet its vacuum step lies 0.26 ± 0.05 V from that of the stack with no layer, for an unknown cause. So the zero of these shifts is unsure by about that much, and those from the blank were mostly more negative than the measured ones. This layer's mean shift is negative from the blank and positive from the stack with no layer, so the calculation doesn't show which way it moves a threshold.", "threshold_shift_of_all_cells_V": {"mean": -0.036, "standard_error": 0.068, "cells": 126, "mean_from_the_stack_with_no_layer": 0.229}, "r2SCAN": {"vacuum_step_hafnia_less_silica_eV": -0.149, "slab_gap_eV": 2.189, "highest_filled_state_shares": {"O": 0.95, "Si": 0.0, "Hf": 0.05, "In": 0.0, "Nb": 0.0}, "lowest_empty_state_shares": {"O": 0.5, "Si": 0.05, "Hf": 0.02, "In": 0.36, "Nb": 0.08}, "threshold_shift_V": -1.273, "largest_force_left_eV_per_angstrom": 0.129, "dopants": {"In": {"effective_coordination_number": 4.73, "oxygen_bond_angstrom": 2.138, "share_of_its_oxygens_on_Si": 0.35, "share_of_its_oxygens_on_Hf": 0.65}, "Nb": {"effective_coordination_number": 4.53, "oxygen_bond_angstrom": 1.903, "share_of_its_oxygens_on_Si": 0.28, "share_of_its_oxygens_on_Hf": 0.67}}, "Si_O_Si_bridges": 40, "oxygens_on_one_Si": 16, "O_O_bonds": 0}, "structure_from_the_learned_potentials": {"cell_angstrom": [10.5, 10.5, 29.0], "elements": "O O Si O O O O O O Si Si O Si Si Si O O O Si O O O Si O O O Si Si O O Si O O O Si O Si O O Si O O O O O Si O Si O Si Si O O Si Si Si O O O O O Si O O O O Si Si O O O O Hf Hf O Hf O O Hf O Hf O O Hf Hf O Hf O Hf O O O O O O Hf O O O O O Hf O Hf O O Hf Hf O O Hf O O O O O O O O O Hf O O O O Hf O O Hf Hf Hf O O Hf O Hf Hf O O O O O Hf O In O O O O O O Nb O Nb O O O Nb In O O O O In Nb O In O", "tags": "100001000111110101000100000111101001000111011101100111001001000100101010111212121111222121222211111122111121212122212122121122121111222222221122111111111111111111111111", "positions_angstrom": [[5.224, 4.405, 9.97], [2.27, 1.735, 8.222], [4.449, 5.534, 6.024], [8.019, 7.15, 5.032], [8.524, 3.012, 6.256], [10.082, 4.6, 12.17], [5.318, 6.712, 5.283], [0.569, 9.319, 8.472], [6.514, 10.289, 7.522], [3.009, 0.811, 9.343], [8.612, 4.934, 16.887], [5.762, 8.77, 9.554], [0.704, 3.512, 11.71], [0.86, 0.692, 11.708], [6.81, 8.898, 8.339], [10.281, 9.957, 11.498], [5.598, 1.404, 5.659], [8.33, 9.04, 8.984], [6.651, 0.181, 5.924], [6.735, 7.722, 7.229], [9.37, 0.597, 7.675], [3.968, 5.038, 12.196], [8.494, 4.187, 7.369], [1.124, 5.967, 8.147], [9.398, 8.479, 6.723], [2.342, 7.92, 7.001], [1.857, 1.486, 6.634], [8.285, 10.396, 14.917], [4.431, 1.409, 9.869], [4.895, 5.31, 18.036], [7.322, 6.808, 12.425], [7.057, 4.287, 8.069], [6.176, 1.658, 16.661], [2.818, 5.676, 5.93], [5.484, 4.293, 8.414], [7.14, 6.975, 14.023], [4.62, 2.615, 6.157], [8.17, 0.663, 5.487], [8.886, 5.684, 6.953], [5.392, 8.776, 11.13], [1.333, 6.944, 14.145], [6.839, 8.317, 11.854], [1.88, 10.378, 6.402], [8.925, 6.922, 12.123], [10.474, 2.044, 11.541], [0.191, 4.797, 9.017], [4.791, 5.529, 7.619], [5.3, 4.412, 11.574], [5.047, 10.297, 11.726], [1.972, 9.331, 7.635], [1.638, 6.504, 6.681], [9.229, 0.681, 15.904], [7.352, 0.873, 13.92], [10.115, 6.033, 11.42], [9.27, 1.555, 6.352], [6.573, 7.714, 5.61], [9.728, 5.822, 9.861], [0.367, 1.914, 6.075], [4.869, 4.063, 5.424], [5.504, 2.756, 11.938], [4.868, 2.918, 7.758], [9.285, 6.987, 6.07], [3.149, 9.836, 8.627], [7.078, 1.002, 10.747], [9.59, 3.572, 8.397], [6.321, 9.27, 5.137], [5.517, 1.293, 11.074], [9.541, 9.507, 7.979], [2.06, 0.667, 10.643], [3.066, 2.214, 5.837], [1.105, 4.028, 10.158], [0.346, 6.641, 5.679], [1.256, 4.455, 19.703], [10.372, 1.765, 17.196], [3.771, 2.752, 19.388], [2.967, 0.626, 22.431], [6.459, 3.221, 19.274], [8.217, 9.718, 21.952], [2.874, 1.456, 18.227], [6.465, 7.313, 23.966], [3.052, 6.732, 12.77], [4.86, 9.419, 14.386], [6.32, 5.901, 20.203], [2.511, 2.898, 14.759], [9.966, 5.874, 22.442], [2.963, 4.5, 23.916], [8.22, 3.209, 23.539], [1.45, 0.577, 13.212], [4.718, 8.461, 23.536], [2.999, 0.257, 20.261], [1.218, 6.99, 22.15], [4.715, 1.744, 22.146], [4.717, 6.992, 22.148], [2.964, 9.75, 23.899], [3.292, 2.086, 16.478], [4.762, 4.319, 19.834], [0.994, 6.857, 11.64], [0.38, 7.833, 16.817], [4.348, 7.653, 11.521], [6.777, 8.722, 18.982], [9.965, 7.312, 23.965], [2.967, 5.873, 22.442], [3.827, 10.026, 17.985], [10.194, 7.039, 18.694], [8.404, 1.162, 18.34], [9.462, 8.71, 19.425], [6.466, 5.876, 22.439], [4.316, 5.492, 16.038], [9.97, 2.059, 23.959], [0.929, 5.454, 17.987], [8.217, 8.464, 23.537], [6.323, 0.398, 20.284], [8.222, 4.468, 21.959], [1.221, 1.744, 22.14], [1.212, 9.715, 21.952], [9.916, 0.618, 20.383], [6.469, 9.756, 23.908], [9.628, 5.359, 15.724], [4.722, 9.716, 21.953], [9.971, 4.502, 23.917], [4.745, 9.712, 19.788], [2.967, 2.056, 23.966], [4.411, 6.785, 14.365], [10.254, 5.733, 20.254], [4.712, 4.466, 21.96], [4.716, 3.209, 23.541], [2.939, 7.0, 16.635], [6.467, 4.502, 23.91], [0.983, 6.1, 15.943], [2.25, 8.706, 17.3], [8.203, 10.202, 19.772], [2.97, 5.313, 20.24], [8.215, 6.992, 22.148], [9.969, 0.624, 22.433], [6.467, 2.062, 23.962], [1.217, 8.459, 23.537], [6.467, 0.627, 22.434], [2.969, 7.31, 23.968], [9.966, 9.754, 23.907], [8.218, 1.743, 22.146], [4.72, 3.851, 14.924], [1.152, 2.663, 18.699], [1.219, 3.208, 23.538], [1.217, 4.464, 21.957], [8.259, 10.452, 11.989], [9.086, 9.516, 13.746], [6.591, 5.439, 11.937], [1.829, 3.403, 12.838], [5.742, 7.171, 16.642], [7.283, 9.309, 15.622], [7.157, 4.264, 16.548], [7.258, 2.623, 17.778], [9.172, 3.501, 17.599], [6.026, 6.995, 18.725], [0.793, 2.501, 15.674], [2.472, 4.773, 15.51], [1.152, 0.2, 17.855], [5.972, 8.065, 15.03], [0.33, 8.451, 13.052], [8.396, 6.197, 17.927], [4.477, 7.742, 19.365], [2.284, 9.756, 15.49], [3.86, 1.44, 13.913], [5.702, 2.068, 14.698], [3.087, 10.157, 13.946], [2.497, 8.787, 12.784], [0.967, 9.869, 19.887], [1.576, 8.089, 19.097]]}, "structure_after_r2SCAN": {"cell_angstrom": [10.5, 10.5, 29.0], "elements": "O O Si O O O O O O Si Si O Si Si Si O O O Si O O O Si O O O Si Si O O Si O O O Si O Si O O Si O O O O O Si O Si O Si Si O O Si Si Si O O O O O Si O O O O Si Si O O O O Hf Hf O Hf O O Hf O Hf O O Hf Hf O Hf O Hf O O O O O O Hf O O O O O Hf O Hf O O Hf Hf O O Hf O O O O O O O O O Hf O O O O Hf O O Hf Hf Hf O O Hf O Hf Hf O O O O O Hf O In O O O O O O Nb O Nb O O O Nb In O O O O In Nb O In O", "tags": "100001000111110101000100000111101001000111011101100111001001000100101010111212121111222121222211111122111121212122212122121122121111222222221122111111111111111111111111", "positions_angstrom": [[5.202, 4.321, 9.962], [2.27, 1.735, 8.222], [4.449, 5.534, 6.024], [8.019, 7.15, 5.032], [8.524, 3.012, 6.256], [9.9, 4.547, 12.081], [5.318, 6.712, 5.283], [0.569, 9.319, 8.472], [6.514, 10.289, 7.522], [2.963, 0.801, 9.35], [8.186, 4.94, 16.766], [5.747, 8.73, 9.528], [0.574, 3.492, 11.677], [0.743, 0.664, 11.626], [6.81, 8.898, 8.339], [10.172, 9.94, 11.356], [5.598, 1.404, 5.659], [8.326, 9.049, 8.98], [6.651, 0.181, 5.924], [6.735, 7.722, 7.229], [9.37, 0.597, 7.675], [3.779, 5.026, 12.056], [8.494, 4.187, 7.369], [1.124, 5.967, 8.147], [9.398, 8.479, 6.723], [2.342, 7.92, 7.001], [1.857, 1.486, 6.634], [8.018, 10.372, 14.736], [4.354, 1.447, 9.853], [4.453, 5.344, 17.95], [7.148, 6.722, 12.456], [7.057, 4.287, 8.069], [5.967, 1.625, 16.222], [2.818, 5.676, 5.93], [5.484, 4.293, 8.414], [6.951, 6.848, 14.051], [4.62, 2.615, 6.157], [8.17, 0.663, 5.487], [8.886, 5.684, 6.953], [5.257, 8.718, 11.08], [1.079, 6.888, 14.065], [6.589, 8.17, 11.892], [1.88, 10.378, 6.402], [8.735, 6.852, 12.081], [10.356, 2.021, 11.422], [0.163, 4.81, 9.008], [4.791, 5.529, 7.619], [5.146, 4.383, 11.563], [5.012, 10.271, 11.633], [1.972, 9.331, 7.635], [1.638, 6.504, 6.681], [8.922, 0.606, 15.782], [7.192, 0.891, 13.686], [9.938, 5.999, 11.368], [9.27, 1.555, 6.352], [6.573, 7.714, 5.61], [9.629, 5.813, 9.786], [0.367, 1.914, 6.075], [4.869, 4.063, 5.424], [5.364, 2.707, 11.983], [4.868, 2.918, 7.758], [9.285, 6.987, 6.07], [3.149, 9.836, 8.627], [6.995, 1.09, 10.616], [9.59, 3.572, 8.397], [6.321, 9.27, 5.137], [5.447, 1.266, 11.021], [9.541, 9.507, 7.979], [2.003, 0.656, 10.631], [3.066, 2.214, 5.837], [1.053, 4.051, 10.161], [0.346, 6.641, 5.679], [0.953, 4.409, 19.632], [9.927, 1.761, 17.105], [2.804, 3.069, 19.509], [2.545, 0.627, 22.324], [5.594, 2.995, 18.902], [7.794, 9.718, 21.845], [2.363, 1.509, 18.287], [6.043, 7.313, 23.859], [2.822, 6.722, 12.638], [4.574, 9.347, 14.263], [5.888, 5.84, 20.09], [2.232, 2.857, 14.835], [9.544, 5.874, 22.335], [2.54, 4.5, 23.809], [7.798, 3.21, 23.432], [1.205, 0.542, 13.161], [4.296, 8.461, 23.429], [2.606, 0.314, 20.165], [0.796, 6.99, 22.043], [4.293, 1.745, 22.038], [4.295, 6.992, 22.041], [2.542, 9.751, 23.792], [2.969, 2.18, 16.598], [4.247, 4.367, 19.75], [0.814, 6.826, 11.562], [0.049, 7.8, 16.723], [4.085, 7.688, 11.368], [6.371, 8.698, 18.905], [9.543, 7.312, 23.858], [2.544, 5.874, 22.335], [3.418, 10.066, 17.931], [9.824, 7.001, 18.623], [7.887, 1.17, 18.203], [9.059, 8.697, 19.301], [6.044, 5.877, 22.332], [3.99, 5.486, 15.943], [9.548, 2.06, 23.852], [0.596, 5.423, 17.905], [7.794, 8.464, 23.43], [5.91, 0.389, 20.181], [7.799, 4.469, 21.852], [0.798, 1.744, 22.033], [0.79, 9.716, 21.845], [9.481, 0.627, 20.257], [6.047, 9.756, 23.801], [9.259, 5.342, 15.639], [4.3, 9.717, 21.846], [9.549, 4.502, 23.81], [4.344, 9.694, 19.7], [2.544, 2.057, 23.859], [4.161, 6.744, 14.234], [9.885, 5.712, 20.151], [4.29, 4.466, 21.853], [4.294, 3.21, 23.434], [2.625, 7.015, 16.52], [6.045, 4.503, 23.803], [0.637, 6.068, 15.88], [1.913, 8.683, 17.252], [7.784, 10.203, 19.661], [2.57, 5.503, 20.178], [7.793, 6.993, 22.041], [9.546, 0.625, 22.326], [6.044, 2.063, 23.855], [0.795, 8.46, 23.43], [6.044, 0.627, 22.327], [2.547, 7.31, 23.861], [9.544, 9.754, 23.8], [7.796, 1.744, 22.039], [4.374, 3.847, 14.787], [0.578, 2.634, 18.59], [0.797, 3.209, 23.431], [0.795, 4.465, 21.85], [8.241, 10.641, 11.865], [8.872, 9.508, 13.582], [6.445, 5.335, 11.973], [1.647, 3.384, 12.838], [5.434, 7.185, 16.554], [6.997, 9.287, 15.392], [6.681, 4.355, 16.437], [6.746, 2.597, 17.546], [8.66, 3.462, 17.426], [5.627, 6.979, 18.634], [0.451, 2.48, 15.624], [2.159, 4.753, 15.494], [0.755, 0.211, 17.774], [5.703, 7.997, 14.92], [0.13, 8.439, 13.004], [8.029, 6.177, 17.835], [4.07, 7.736, 19.238], [1.946, 9.737, 15.447], [3.569, 1.4, 13.935], [5.489, 2.18, 14.304], [2.829, 10.124, 13.949], [2.269, 8.764, 12.736], [0.518, 9.845, 19.787], [1.195, 8.081, 19.024]]}, "run_times": ["melt and quench of 2 cells with the learned potential PET-MAD, 64 runs (168 atoms): 4,223 to 6,777 s each on 4 vCPUs (AMD EPYC).", "r²SCAN relaxation, 127 runs (168 atoms): 143 to 1,041 s each on 16 vCPUs (AMD EPYC, Intel Xeon).", "HSE06 single point, 4 runs (168 atoms): 606 to 761 s each on 16 vCPUs (AMD EPYC, Intel Xeon)."]}